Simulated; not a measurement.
{"formula": "SrCa5O6", "space_group": "C2/m", "property": "quasiparticle band gap", "method": {"name": "G₀W₀ from r²SCAN, without phonons or spin–orbit coupling, but for the values that name the coupling", "program": "dft", "known_error": "In our tests on 25 oxides such as SnO₂, CaO and LaAlO₃, G₀W₀ from r²SCAN missed 12 measured band gaps by 0.4 eV on average, either way, and lay 0.3 above 13 edges of absorption."}, "notes": ["For the gap with spin–orbit coupling, each band edge is moved as the coupling moves it in r²SCAN.", "Excitons absorb light below this gap: by some tens of meV in a covalent semiconductor, by up to several tenths of an eV in an oxide, and by 1 to 4 eV where molecular ions or separate groups, such as NO₂⁻ or VO₄³⁻, hold them.", "The DFT code gives the quasiparticle levels, and our own scripts extrapolate them in plane waves and k-points and interpolate them onto a denser mesh of k-points.", "Coordinates of k are in the reciprocal axes of the conventional cell."], "values": {"band_gap_eV": 6.3, "gap_type": "indirect", "valence_top_at": "Γ", "conduction_bottom_at": "zone-boundary point k = (0, 1, 0)", "least_direct_gap_eV": 6.61, "least_direct_gap_at": "zone-boundary point k = (0.5, 0.5, −0.5)", "numerical_error_eV": 0.11, "quasiparticle_weight_at_valence_top": 0.77, "quasiparticle_weight_at_conduction_bottom": 0.84, "gap_between_the_same_states_in_r²SCAN_eV": 4.1, "gap_between_the_same_states_with_bare_exchange_eV": 14.2, "band_gap_with_spin_orbit_eV": 6.28, "least_direct_gap_with_spin_orbit_eV": 6.61}, "structure": {"cell": {"a": 5.954, "b": 10.314, "c": 5.949, "beta": 109.48}, "sites": [["Sr", "2a", 0, 0, 0], ["Ca", "2d", 0, 0.5, 0.5], ["Ca", "4g", 0, 0.3334, 0], ["Ca", "4h", 0, 0.1683, 0.5], ["O", "4i", 0.2582, 0, 0.7435], ["O", "8j", 0.2433, 0.3281, 0.7462]], "relaxed_in": "r²SCAN", "starting_structure": "a calculated one from the Alexandria database"}, "ground_state": {"method": "r²SCAN", "program": "dft", "energy_above_hull_meV_per_atom": 19, "band_gap_eV": 4.1, "magnetic_order": "none"}, "notes_on_the_results": {"notes": ["On 48 k-points, with the screening and the empty bands cut off at 100 eV, G₀W₀'s gap is an unconverged 5.79 eV. Extrapolating the mesh, from 24 and 48 points, changes that by 0.00 eV. Extrapolating the basis, by runs with harder PAW files and cutoffs of up to 260 eV on a coarser mesh, and by a remainder that is fitted to higher cutoffs in small cells, changes it by +0.50 eV. The numerical error is about ±0.11 eV, mostly from the basis.", "Spin–orbit coupling changes r²SCAN's gap by under 0.02 eV."]}, "run_times": {"this_property": ["G₀W₀@r²SCAN quasiparticle energies with their ground state, 5 runs (12 atoms): from 8 s (3 k-points, 439 bands, 100 eV screening cutoff) to 42 s (3 k-points, 1,687 bands, 260 eV screening cutoff) on 4 vCPUs (AMD EPYC), summing to 1.9 min.", "G₀W₀@r²SCAN quasiparticle energies with their ground state (12 atoms, 48 k-points, 439 bands, 100 eV screening cutoff): 23 s on 16 vCPUs (AMD EPYC).", "r²SCAN single point with band energies (12 atoms, 60 k-points, bands at 22 k-points): 9 s on 4 vCPUs (AMD EPYC).", "r²SCAN+SOC single point with band energies (12 atoms, 60 k-points, with a search for the band edges over many further k-points): 15 s on 16 vCPUs (AMD EPYC).", "Together these used 18 vCPU-minutes."]}}